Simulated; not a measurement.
{"formula": "Cs2SnGeBr6", "space_group": "Fm-3m", "property": "effective masses", "method": {"name": "r²SCAN+rVV10 without spin–orbit coupling or phonons, as the bare bands' conductivity masses, averaged over each edge's carriers at 300 K", "program": "The DFT code and BoltzTraP2 26.3.1", "known_error": "In our tests against HSE06 with spin–orbit coupling, r²SCAN's mean masses were 8% off for the electrons of 12 semiconductors and 13% off for the holes of nine, which were mostly too light."}, "notes": ["The distance to the next band is the least at one k-point, among the states within 0.1 eV of the edge.", "A density-of-states mass gives the effective density of states at 300 K, and can lie under the conductivity mass where a band isn't parabolic.", "Spin–orbit coupling on its heavy atoms can change the masses markedly.", "The remaining notes are on the crystal's structure and ground state.", "With spin–orbit coupling a gap in r²SCAN+rVV10 is usually too narrow, so it needn't be nearer the real one than the gap without."], "caution": "The crystal's structure or ground state is in some doubt; see the notes after the results.", "structure": {"cell": {"a": 11.257}, "sites": [["Cs", "8c", 0.25, 0.25, 0.25], ["Sn", "4a", 0, 0, 0], ["Ge", "4b", 0.5, 0.5, 0.5], ["Br", "24e", 0.256, 0, 0]], "relaxed_in": "r²SCAN+rVV10", "starting_structure": "a calculated one from the Alexandria database"}, "values": {"electron_mass_mₑ": 0.24, "electron_density_of_states_mass_mₑ": 0.76, "effective_density_of_conduction_states_at_300_K_per_cm3": 1.7e+19, "conduction_bottom_at": "Γ", "distance_to_the_next_conduction_band_eV": 0.0, "hole_mass_mₑ": 0.056, "hole_density_of_states_mass_mₑ": 0.05, "effective_density_of_valence_states_at_300_K_per_cm3": 2.8e+17, "valence_top_at": "Γ", "distance_to_the_next_valence_band_eV": 2.65}, "ground_state": {"method": "r²SCAN+rVV10", "program": "dft", "energy_above_hull_meV_per_atom": 20, "magnetic_order": "none"}, "notes_on_the_results": {"notes": ["Three bands meet at the conduction bottom, to within 5 meV.", "The remaining notes are on the crystal's structure and ground state.", "In r²SCAN+rVV10, a gap as narrow as this crystal's is often half the real one, or less."]}, "run_times": {"this_property": ["r²SCAN+rVV10 single point with band energies (10 atoms, 4×4×4 k-mesh, bands at 16 k-points): 7 s on 4 vCPUs (AMD EPYC).", "r²SCAN+rVV10 single point with band energies, 5 runs (10 atoms, 4×4×4 k-mesh): from 5 s (bands at 70 k-points) to 12 s (bands at 320 k-points) on 16 vCPUs, summing to 45 s.", "BoltzTraP2, band interpolation and Boltzmann transport (10 atoms, 4 bands, 428 irreducible k-points): 12 s on 4 vCPUs (AMD EPYC).", "Together these used 13 vCPU-minutes."]}}